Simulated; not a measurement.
{"formula": "Y3Pd5Ag", "space_group": "P6_3/mcm", "property": "Bader charges", "method": {"name": "r²SCAN, with Bader's analysis of the density", "program": "our DFT code", "known_error": "In our tests on over 100 crystals, our DFT code's and VASP's mean charges of an element differed by 0.01 e in the median, and by about 0.3 e at most, in perchlorates, where our DFT code's match a calculation with all the electrons."}, "notes": ["Sites are numbered by element in the order of the structure's list, and are given only where an element's atoms differ by 0.05 e or more.", "A Bader charge is not an oxidation state: in a salt it's usually smaller, and in an alloy it also counts how the atoms share the space.", "Our own script averages the atoms' charges, and gives any maximum of the density on a bond between two like atoms of a non-metal or metalloid to those atoms.", "Electrons between the atoms, as in an electride, count as an atom's unless the density has a maximum there."], "values": {"mean_charges_e": {"Y": 1.75, "Pd": -0.99, "Ag": -0.3}, "charges_of_unlike_sites_e": {"Pd1": -0.85, "Pd2": -1.08}, "mean_basin_volumes_Å3": {"Y": 14.2, "Pd": 22.4, "Ag": 19.7}}, "structure": {"cell": {"a": 8.407, "c": 5.689}, "sites": [["Y", "6g", 0.358, 0, 0.25], ["Pd", "4d", "1/3", "2/3", 0], ["Pd", "6g", 0.6908, 0, 0.25], ["Ag", "2b", 0, 0, 0]], "relaxed_in": "r²SCAN", "starting_structure": "a calculated one from the Alexandria database"}, "ground_state": {"method": "r²SCAN", "program": "our DFT code", "energy_above_hull_meV_per_atom": 57, "magnetic_order": "none"}, "run_times": {"this_property": ["Our DFT code, r²SCAN single point with Bader charges (18 atoms, 324 k-points): 53 s on 4 vCPUs (Intel Xeon)."]}}